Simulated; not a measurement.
{"formula": "Th6AsP2S3", "space_group": "C2/m", "property": "orbital make-up of the electronic states", "method": {"name": "r²SCAN, with Löwdin's projections of the states", "program": "our DFT code", "known_error": "In our tests on 61 crystals, our DFT code and VASP agreed within 0.05 eV on a centre and 1 point on a share nine times in ten, but another choice of orbitals often changes a share by 10 to 60% of itself, and typically moves a centre by 0.1 eV, or by 0.3 for an early metal's d and 0.7 for a metal's p."}, "notes": ["Our DFT code projects the states on free atoms' orbitals, made orthogonal by Löwdin's method, and our own script averages over energy, so counts and shares are approximate.", "A shell's centre is the mean energy of the middle 80% of its filled states, over all its element's atoms, and its marks are the means around their 10% and 90% points. Its count includes its share of the bonds, so a formally empty shell has one too.", "Energies are from the Fermi level, and states are counted down to −12 eV, or −17 for Th 6d, As 4s, As 4p, P 3p and S 3p. A shell may have gaps between its marks, so its centre is a mean and needn't be a level. Weight in a distant band can pull a mark far out, and the centre too.", "Densities of states are of both spins, and are converged to about 5%, except beside narrow peaks and in dips. Those at the Fermi level are averaged over about 0.1 eV, so beside a steep edge they take in its tail.", "The rest of the states lies in shells that aren't named, such as most elements' outer s, or in no orbital, as between the atoms. Most metals' empty p shells aren't projected on, so their neighbours' counts and shares take in part of that weight.", "The d shell of Th is wide enough to take in part of the neighbours' states, so its weight in the filled states and at the Fermi level can be too high.", "The f shell of Th is empty in the free atom, so its count is mixed in from other states, and its weight in the filled states and at the Fermi level depends much on the projection.", "These states are calculated without spin–orbit coupling, which would split Th 5f and Th 6d."], "structure": {"cell": {"a": 17.896, "b": 4.129, "c": 8.214, "beta": 102.57}, "sites": [["Th", "4i", 0.1675, 0, 0.5806], ["Th", "4i", 0.1693, 0, 0.0881], ["Th", "4i", 0.4981, 0, 0.7421], ["As", "2a", 0, 0, 0], ["P", "4i", 0.3327, 0, 0.6667], ["S", "2c", 0, 0, 0.5], ["S", "4i", 0.3352, 0, 0.167]], "relaxed_in": "r²SCAN", "starting_structure": "a calculated one from the Alexandria database"}, "values": {"filled_shells": {"Th 6d": {"electrons_per_atom": 2.7, "centre_eV": null, "lower_mark_eV": null, "upper_mark_eV": -0.4}, "Th 5f": {"electrons_per_atom": 0.6, "centre_eV": -1.98, "lower_mark_eV": -5.5, "upper_mark_eV": -0.2}, "As 4s": {"electrons_per_atom": 1.4, "centre_eV": -11.16, "lower_mark_eV": -11.2, "upper_mark_eV": -10.5}, "As 4p": {"electrons_per_atom": 3.6, "centre_eV": -3.26, "lower_mark_eV": -4.5, "upper_mark_eV": -2.7}, "P 3p": {"electrons_per_atom": 3.6, "centre_eV": -3.37, "lower_mark_eV": -4.6, "upper_mark_eV": -2.9}, "S 3p": {"electrons_per_atom": 4.3, "centre_eV": -5.25, "lower_mark_eV": -5.9, "upper_mark_eV": -3.7}}, "states_at_the_fermi_level_per_eV_per_atom": 0.55, "mean_states_per_eV_per_atom_in_ranges_from_the_fermi_level": {"−1.5 to 0 eV": 0.42, "−0.3 to 0 eV": 0.55, "0 to 0.3 eV": 0.6, "0 to 1.5 eV": 1.09}, "shares_at_the_fermi_level_percent": {"Th 6d": 54, "Th 5f": 34, "S 3p": 2, "P 3p": 2, "As 4p": 1, "the rest": 7}, "states_at_the_fermi_level_per_eV_per_atom_of_its_element": {"Th 6d": 0.6, "Th 5f": 0.37, "As 4s": 0.001, "As 4p": 0.066, "P 3p": 0.061, "S 3p": 0.048}}, "ground_state": {"method": "r²SCAN", "program": "our DFT code", "energy_above_hull_meV_per_atom": 6, "magnetic_order": "none"}, "notes_on_the_results": {"notes": ["Part of Th 6d lies far down, among the s bands, which pull its lower mark down to −9.2 eV, and can pull its centre too, which comes out at −3.33 eV, so neither is given as a value.", "Within 1.5 eV of the Fermi level the density of states, per eV and atom and averaged over about 0.1 eV, is highest (2.65) at the upper end of that range. Within 1.5 eV of the Fermi level it is lowest (0.24) at the lower end of that range."]}, "run_times": {"this_property": ["Our DFT code, r²SCAN single point with density of states (12 atoms, 405 k-points, 2,048-point k-mesh for the density of states): 2.0 min on 16 vCPUs (Intel Xeon)."]}}